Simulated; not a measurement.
{"formula": "V2GeC", "space_group": "P6_3/mmc", "property": "relaxed structure and ground state", "method": {"name": "r²SCAN", "program": "VASP 6.6.1", "in_general": "The crystal is relaxed with density functional theory in VASP, a plane-wave PAW code, using r²SCAN, a meta-GGA functional, with spin. DFT starts from a learned potential's guess (PET-MAD or PET-OMat) where that lies near the starting structure, and from the starting structure too where the guess goes far. A few collinear magnetic orders are tried wherever a moment survives, and the relaxation keeps the starting symmetry unless such an order lowers it. All this is at 0 K, for perfectly ordered crystals, without zero-point energy, spin–orbit coupling, a Hubbard U or long-range dispersion forces. VASP gives the energies, forces and stresses, and our own optimiser moves the atoms and the cell, with the stress corrected for the finite cutoff."}, "structure": {"cell": {"a": 3.003, "c": 12.023}, "sites": [["V", "4f", "1/3", "2/3", 0.5888], ["Ge", "2c", "1/3", "2/3", 0.25], ["C", "2a", 0, 0, 0]], "relaxed_in": "r²SCAN", "starting_structure": "a calculated one from the Materials Project", "before_relaxation": {"space_group": "P6_3/mmc", "cell": {"a": 3.005, "c": 12.024}, "sites": [["V", "4f", "1/3", "2/3", 0.5892], ["Ge", "2c", "1/3", "2/3", 0.25], ["C", "2a", 0, 0, 0]]}}, "values": {"volume_Å3_per_atom": 11.73, "density_g_per_cm3": 6.6, "formation_energy_eV_per_atom": -0.539, "cohesive_energy_eV_per_atom": 5.73, "band_gap_eV": 0.0, "magnetic_order": "none"}, "notes_on_the_results": {"notes": ["Relaxed V₂GeC: space group P6_3/mmc, 8 atoms in the primitive cell, 11.73 Å³ per atom, 6.60 g/cm³", "Neighbours: V has 3 C at 2.04 Å, 3 Ge at 2.60 Å and 9 V (3 at 2.75 and 6 at 3.00 Å). Ge has 6 V at 2.60 Å and 6 Ge at 3.00 Å [distorted anticuboctahedron]. C has 6 V at 2.04 Å [CV₆ octahedron, angles 85 to 95°].", "Formation energy: −0.539 eV per atom, from bcc V (space group Im-3m), Ge (space group Fd-3m) and graphite (space group P6_3/mmc).", "Magnetism: no moments. No lower state came from starting with parallel or opposed spins.", "Band gap (r²SCAN): none, so it is a metal. The density of states at the Fermi level, averaged over about 0.1 eV, is 0.62 per eV per atom."]}, "run_times": {"this_calculation": ["VASP, r²SCAN single point, 10 runs (8 atoms): from 89 s (324 k-points, light settings) to 15 min (363 k-points, spin-polarised, light settings) on 4 vCPUs, summing to 43 min.", "VASP, r²SCAN single point, 2 runs (16 atoms, 162 k-points, spin-polarised, light settings): 8.8 to 12 min each on 16 vCPUs (AMD EPYC).", "The learned potential PET-OMat, finite-difference Hessian to precondition DFT's relaxation, 2 runs (8 atoms): 8 s each on 4 vCPUs (Intel Xeon).", "VASP, r²SCAN relaxation (8 atoms, 300 k-points, 3 steps): 5.8 min on 4 vCPUs (AMD EPYC).", "VASP, r²SCAN relaxation (8 atoms, 676 k-points, 3 steps): 3.9 min on 16 vCPUs (AMD EPYC).", "VASP, r²SCAN single point with band energies (8 atoms, 676 k-points, bands at 124 k-points): 4.7 min on 16 vCPUs (AMD EPYC).", "Together these used 11 vCPU-hours."]}}